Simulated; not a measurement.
{"formula": "PtGeTe4", "space_group": "C2/m", "property": "electric field gradients and quadrupole couplings", "method": {"name": "r²SCAN+rVV10", "program": "dft", "known_error": "These runs use's own PAW data, which differ from the ground state's."}, "notes": ["The gradients are for atoms at rest. Vzz is the tensor's principal value of largest size. A coupling is the size of eQVzz/h, for the isotope's tabulated quadrupole moment Q (Stone, IAEA, INDC(NDS)-0833, 2021). A site's number counts its element's sites in the structure's order.", "Spin–orbit coupling is left out, which can move the gradients at and beside Pt and Te. In our tests it moved some heavy elements' by next to nothing, and Bi's in Bi₂Se₃ by over half.", "We haven't compared a gradient at Pt with measurement, so the known error doesn't cover it."], "caution": "Some of these results are doubtful; see the notes after them.", "structure": {"cell": {"a": 13.043, "b": 4.066, "c": 6.903, "beta": 121.3}, "sites": [["Pt", "2a", 0, 0, 0], ["Ge", "2d", 0, 0.5, 0.5], ["Te", "4i", 0.1395, 0, 0.4593], ["Te", "4i", 0.37, 0, 0.0263]], "relaxed_in": "r²SCAN+rVV10", "starting_structure": "a calculated one from the Alexandria database"}, "values": {"sites": {"Pt": {"Vzz_1e21_V_per_m2": -3.05, "asymmetry": 0.94, "Vzz_axis": "along b"}, "Ge": {"Vzz_1e21_V_per_m2": 3.11, "asymmetry": 0.81, "isotope": "73Ge", "quadrupole_coupling_size_MHz": 14.7, "highest_NQR_line_MHz": 2.32}, "Te1": {"Vzz_1e21_V_per_m2": 10.4, "asymmetry": 0.74}, "Te2": {"Vzz_1e21_V_per_m2": -11.7, "asymmetry": 0.18}}}, "ground_state": {"method": "r²SCAN+rVV10", "program": "dft", "energy_above_hull_meV_per_atom": 53, "magnetic_order": "none"}, "notes_on_the_results": {"notes": ["At Pt, a coarser mesh of k-points changes the gradient by 10%.", "By Löwdin's projections in the DFT code, Pt's d orbitals hold 8.91 electrons, and dxy + dx²−y² − (dxz + dyz)/2 − dz² is +0.03, with z along the axis of Vzz. These counts move charge from anions to cations, so they compare only between sites with like neighbours, and to about 0.03 electron. A positive imbalance makes Vzz more positive, but uneven p orbitals, which aren't counted, often outweigh it.", "The gradient at Pt is what is left of large parts that cancel.", "At Ge, Te1 and Te2, a coarser mesh of k-points may change the gradient by up to a quarter, or by 0.04 × 10²¹ V/m² where it is small.", "Where the asymmetry is near 1, Vzz's sign and axis say little.", "The remaining notes are on the crystal's structure and ground state.", "The crystal's relaxation began in space group P-1 with 6 atoms in the primitive cell, and ended within 0.03 Å of the higher symmetry of space group C2/m."]}, "run_times": {"this_property": ["r²SCAN+rVV10 single point with electric field gradients (6 atoms, 2,448 k-points): 3.9 min on 16 vCPUs (Intel Xeon).", "r²SCAN+rVV10 single point with electric field gradients on a coarser k-mesh as a check (6 atoms, 1,300 k-points): 90 s on 16 vCPUs (Intel Xeon).", "r²SCAN+rVV10 single point (6 atoms, 640 k-points): 22 s on 16 vCPUs (AMD EPYC).", "Together these used 93 vCPU-minutes."]}}